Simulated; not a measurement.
{"formula": "MgCd2ZnSe4", "space_group": "I-4", "property": "Pockels effect", "method": {"name": "r²SCAN perturbation theory for χ⁽²⁾, the Raman tensors and the Born charges, and r²SCAN+rVV10 finite displacements for the vibrations at Γ, in a clamped cell at 0 K and at low optical frequency", "program": "The DFT code, with our own scripts for combining those by Veithen, Gonze and Ghosez's formula", "known_error": "In our tests on ten bulk crystals with gaps over 1.5 eV in r²SCAN, a main entry was typically 16% from the measured one and 0.6 to 1.3 times it, but three or four times off against films of AlN and GaN, and other entries were rougher."}, "notes": ["r is in Voigt's notation, with x, y and z along a, b and c. Symmetry gives the entries that aren't listed, and all change sign in the inverted crystal.", "Each largest value is over all polarisations of the light and directions of the field. The field's sense, which isn't given, is the one that makes r positive, and its parts' signs follow that.", "A field E changes the refractive index n by −n³rE/2.", "The remaining notes are on the crystal's structure and ground state.", "The gap in r²SCAN+rVV10 is typically 20 to 30% too narrow, by our tests."], "values": {"largest_r_pm_per_V": 3.11, "largest_n3r_pm_per_V": 43.1, "largest_n3r_over_the_permittivity_along_the_field_pm_per_V": 4.9, "of_the_largest_r": {"light_polarised": "at θ = 58° from z and φ = 44° from x", "field": "at θ = 48° from z and φ = 43° from x", "electrons_part_pm_per_V": 2.51, "ions_part_pm_per_V": 0.6, "clamped_permittivity_along_the_field": 8.81, "vibrations_that_give_most": [{"frequency_cm-1": 70, "part_pm_per_V": 0.27, "kinetic_energy": "45% on Cd, 40% on Se and 11% on Mg"}, {"frequency_cm-1": 84, "part_pm_per_V": 0.14, "kinetic_energy": "47% on Se, 25% on Zn and 19% on Cd"}, {"frequency_cm-1": 158, "part_pm_per_V": 0.11, "kinetic_energy": "52% on Cd, 31% on Se and 14% on Zn"}]}, "r_pm_per_V": {"r63": 2.87, "r41": 2.58, "r51": 0.14, "r13": 0.12}, "electrons_parts_pm_per_V": {"r63": 2.17, "r41": 2.2, "r51": 0.1, "r13": 0.1}, "ions_parts_pm_per_V": {"r63": 0.71, "r41": 0.38, "r51": 0.04, "r13": 0.02}, "refractive_indices_for_light_polarised": {"across c": 2.407, "along c": 2.388}}, "structure": {"cell": {"a": 5.946, "c": 11.843}, "sites": [["Mg", "2a", 0, 0, 0], ["Cd", "2b", 0, 0, 0.5], ["Cd", "2c", 0, 0.5, 0.25], ["Zn", "2d", 0, 0.5, 0.75], ["Se", "8g", 0.2299, 0.2579, 0.8716]], "relaxed_in": "r²SCAN+rVV10", "starting_structure": "a calculated one from the Open Quantum Materials Database"}, "ground_state": {"method": "r²SCAN+rVV10", "program": "dft", "energy_above_hull_meV_per_atom": 12, "magnetic_order": "none"}, "notes_on_the_results": {"notes": ["The electrons' response keeps r²SCAN's own gap, which is about 1.8 eV on its k-mesh, though a mesh can miss the band edges. The cell is clamped, as above its acoustic resonances, so the part that a piezoelectric strain adds is left out.", "The product n³r is largest for about the same light and field as r.", "The ratio of n³r to the clamped permittivity along the field is largest for about the same light and field as r."]}, "run_times": {"this_property": ["r²SCAN DFPT Raman tensors and χ⁽²⁾ with their ground state (8 atoms, 4×4×4 k-mesh, 9×9×9 k-mesh for the density and further k-points of its own for the field's response): 3.9 min on 16 vCPUs (AMD EPYC).", "r²SCAN+rVV10 finite-difference Γ-point phonons with their ground state (8 atoms, 75 k-points): 4.6 min on 4 vCPUs (Intel Xeon Platinum 8488C).", "r²SCAN DFPT permittivity and Born charges with their ground state (8 atoms, 75 k-points, 75-point k-mesh for the density and further k-points of its own for the field's response): 2.8 min on 4 vCPUs (Intel Xeon Platinum 8375C).", "Together these used 92 vCPU-minutes."]}}